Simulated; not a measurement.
{"formula": "Ba7SrTi8O24", "space_group": "I4mm", "property": "Seebeck coefficient against doping and temperature", "of": {"carriers": "electrons"}, "method": {"name": "Boltzmann equation at a constant relaxation time, on HSE06's bands with spin–orbit coupling, as our own script fitted them to its levels and r²SCAN's", "program": "The DFT code and BoltzTraP2 26.3.1", "known_error": "In our only tests with gaps over 1 eV in r²SCAN, on three oxides and TiCoSb, whose gaps reach 2.2 eV, it fell short of all 14 measured coefficients, typically by a third. Our checks add no k-points between the lines that a note describes, so a value can occasionally be off by several times what they show, above all where many bands cross near an edge, as in a supercell."}, "notes": ["But for a few atoms, the crystal's cell is nearly 8 copies of a smaller one. The smaller cell's bands and phonon branches are folded into this one's zone, so a gap may be direct, or a state or mode lie at Γ, only by that folding.", "Each mass is that of one parabolic band with as many electrons and the same conductivity or Seebeck coefficient.", "While one sign of carrier conducts, the coefficient depends on how the relaxation time changes with energy, and not on its length. The second set of values has scattering in proportion to the density of states, which in doped crystals missed measurements by more, nearly always falling short, and sometimes had the wrong sign.", "The highest power factor is sought among the dopings of 10¹⁷ to 10²¹ per cm³ that give the coefficient the carriers' own sign, and leave the Fermi level within 0.5 eV of the gap.", "Doping only moves the Fermi level in the static crystal's bands, which is crude at 10²¹ per cm³. Phonon drag and polarons are left out, and whether the crystal can be so doped or so heated isn't calculated.", "The remaining notes are on the crystal's structure and ground state.", "The gap in r²SCAN is typically 20 to 30% too narrow, by our tests."], "caution": "Some of these results are doubtful; see the notes after them.", "structure": {"cell": {"a": 7.928, "c": 16.353}, "sites": [["Ba", "2a", 0, 0, 0], ["Ba", "2a", 0, 0, 0.2486], ["Ba", "2a", 0, 0, 0.4981], ["Ba", "4b", 0, 0.5, 0.2488], ["Ba", "4b", 0, 0.5, 0.499], ["Sr", "2a", 0, 0, 0.7528], ["Ti", "8c", 0.2482, 0.2482, 0.6292], ["Ti", "8c", 0.2489, 0.2489, 0.8774], ["O", "8c", 0.2455, 0.2455, 0.7406], ["O", "8c", 0.2494, 0.2494, 0.9894], ["O", "8d", 0.2466, 0, 0.8671], ["O", "8d", 0.2481, 0, 0.6189], ["O", "8d", 0.251, 0, 0.1201], ["O", "8d", 0.2511, 0, 0.3679]], "relaxed_in": "r²SCAN", "starting_structure": "an ordered model of a disordered alloy, made by putting other elements into a structure from the Materials Project or the Crystallography Open Database and relaxing it with the learned potential PET-OMat"}, "values": {"net_doping_per_cm3": [1e+18, 1e+19, 1e+20, 1e+21], "seebeck_coefficient_microvolt_per_K": {"300 K": [-518, -322, -146, -34], "600 K": [-614, -416, -225, -66], "900 K": [-665, -467, -272, -100]}, "seebeck_coefficient_with_scattering_by_density_of_states_microvolt_per_K": {"300 K": [-463, -268, -99, -28], "600 K": [-559, -362, -178, -42], "900 K": [-614, -417, -225, -56]}, "seebeck_coefficient_by_axis_microvolt_per_K": {"a": {"300 K": [-518, -323, -147, -34], "600 K": [-614, -417, -226, -64], "900 K": [-664, -465, -270, -93]}, "c": {"300 K": [-489, -292, -111, null], "600 K": [-578, -380, -194, -234], "900 K": [-743, -547, -372, null]}}, "conductivity_over_relaxation_time_1e18_per_ohm_m_s": {"300 K": [0.042, 0.42, 4.1, 35], "600 K": [0.04, 0.4, 3.9, 34], "900 K": [0.037, 0.37, 3.7, 32]}, "conductivity_over_relaxation_time_by_axis_1e18_per_ohm_m_s": {"a": {"300 K": [0.061, 0.61, 6.0, 53], "600 K": [0.058, 0.58, 5.8, 50], "900 K": [0.055, 0.55, 5.4, 46]}, "c": {"300 K": [0.003, 0.029, 0.24, null], "600 K": [0.0021, 0.021, 0.18, 1.3], "900 K": [0.002, 0.02, 0.2, null]}}, "fermi_level_above_the_conduction_band_bottom_eV": {"300 K": [-0.09, -0.03, 0.05, 0.27], "600 K": [-0.24, -0.12, 0.02, 0.26], "900 K": [-0.41, -0.23, -0.04, 0.24]}, "conductivity_mass_in_electron_masses": {"300 K": [0.67, 0.67, 0.69, 0.79], "600 K": [0.71, 0.71, 0.72, 0.83], "900 K": [0.76, 0.76, 0.77, 0.89]}, "seebeck_mass_in_electron_masses": {"300 K": [1.2, 1.2, 1.3, 1.1], "600 K": [1.3, 1.3, 1.3, 1.1], "900 K": [1.3, 1.3, 1.3, 1.2]}, "highest_power_factor_over_relaxation_time_1e10_W_per_m_K2_s": {"300 K": 9.0, "600 K": 23, "900 K": 37}, "doping_at_that_power_factor_per_cm3": {"300 K": 2e+20, "600 K": 3e+20, "900 K": 4e+20}, "seebeck_coefficient_at_that_power_factor_microvolt_per_K": {"300 K": -110, "600 K": -148, "900 K": -160}, "gap_of_these_bands_eV": 3.32}, "ground_state": {"method": "r²SCAN", "program": "dft", "energy_above_hull_meV_per_atom": 4, "magnetic_order": "none"}, "notes_on_the_results": {"notes": ["The bands are r²SCAN's, corrected by a fit to HSE06's own levels at 33 k-points. Near the edges the fit misses a point that is left out of it by about 1 meV, on average.", "The bands have a gap of 3.32 eV, against a gap of 2.24 eV in r²SCAN with spin–orbit coupling.", "Within 0.3 eV of their bottom, the conduction bands have minima at Γ (one valley) and at the zone-boundary point k = (0, 0, 1) (one valley, 0.07 eV higher). Here k is in the reciprocal axes of the conventional cell. Valleys with a barrier of under 15 meV between them count as one. Where two bands cross, the interpolation can make the crossing look like a valley.", "The sums count the calculated bands' states within 1.2 eV of the band edges, with BoltzTraP2's limit on the Fermi function's argument (fd._FD_XMAX) set to 60. For the second set, our script finds the mean squared velocity at each energy in bins of 0.005 meV, on up to eight randomly shifted k-meshes.", "BoltzTraP2 interpolated the bands from 136 k-points that symmetry leaves distinct, and misses further points near the edges by about 1 meV. The crystal's lattice planes lie up to 8.2 Å apart, so each k-point near a band edge was put on a line of 12 across the zone, at right angles to those planes. As a check, the sums were repeated with lines of half as many, and with a Fourier series that is smoother from one line to the next, each time with other random shifts. That changes the given tables of Seebeck coefficients and conductivities by 5% or less, with a coefficient's size taken as at least 86 μV/K and at most 500. Any that it changes by over 5%, or doesn't give, is null, as is an axis's coefficient wherever its conductivity is. So is any mass or power factor that rests on one, or itself changes by over 10%, or whose best doping isn't settled. The values along an axis are null wherever it conducts under 2% as well as the best, since the fit's errors of a few meV can exceed the bands' own dispersion along it.", "The values without an axis are for grains of all orientations side by side. It can conduct under 5% as well along c as it does at best, so the coefficient there is of little use."]}, "run_times": {"this_property": ["r²SCAN+SOC single point with band energies, 8 runs (40 atoms, 16 k-points): from 29 s (bands at 3 k-points) to 3.3 min (bands at 26 k-points) on 16 vCPUs, summing to 13 min.", "Gaussian-process model of a hybrid's correction to the bands, 3 runs: 1 to 2 s each on 4 vCPUs (AMD EPYC), summing to 4 s.", "HSE06+SOC single point with band energies, 5 runs (40 atoms, 9 k-points, bands at 6 k-points, light settings): 4.8 to 6.9 min each on 32 vCPUs (AMD EPYC), summing to 29 min.", "BoltzTraP2, band interpolation and Boltzmann transport, 3 runs (40 atoms): from 56 s to 65 s (both of those: 60 bands, 136 irreducible k-points) on 4 vCPUs (AMD EPYC), summing to 3.0 min.", "BoltzTraP2, band interpolation and search for valleys (40 atoms, 60 bands, 89 irreducible k-points): 3 s on 4 vCPUs (AMD EPYC).", "Together these used 19 vCPU-hours."]}}